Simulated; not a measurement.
{"material": "amorphous Al₆₃Si₃₇ oxynitride with 22% N", "family": "amorphous high-κ oxides", "design": {"base": "Al", "second": "Si", "second_percent": 37, "third": null, "third_percent": 0, "fourth": null, "fourth_percent": 0, "nitrogen": 22}, "nominal_atomic_percent": {"Al": 25.02, "N": 13.26, "O": 47.02, "Si": 14.69}, "method": "One cell of this glass, which learned potentials quenched from the melt and DFT then relaxed. One cell's values scatter about the glass's. Springs kept the hot anions from pairing. So fast a quench leaves more disorder than a real glass has, and the composition may really crystallise or unmix. VASP then calculated the cells in r²SCAN+rVV10 at one k-point, without spin. A cell counts as relaxed if no force is over 0.15 eV/Å. A learned potential proposes how the ions follow a strain or a field, and directions in which it slides are pinned. That can leave one cell's modulus a fifth too high. The moduli are Voigt's averages, an upper bound. Neighbours are counted within 1.32 times the cation's usual distance to its three nearest anions, and their means are over the cations. The mean bond length averages each kind of bond's median. The formation energy is from the elements' crystals and molecules, whose runs had their own cutoff and k-meshes, with no correction. The electrons' responses are plain r²SCAN's. The spectrum is of independent electrons on a finer mesh, with the empty bands raised by HSE06's shift. Tauc's line is fitted where α is 30,000 to 200,000 per cm, and no gap is given where it ends well below the cells' lowest transitions. The index is at 633 nm, from ε∞ in a finite field, with that spectrum's dispersion.", "check_against_measurements": {"summary": "Against measurements on dense films and bulk glasses of oxides and oxynitrides, this method's mean error, and its root-mean-square error in a change, were: density 1% low and 5% (45 cases); Young's modulus 18% low and 21% (29 cases); index 1% high and 3% (34 cases); dielectric constant κ 3% low and 37% (76 cases); Tauc gap 13% low and 23% (31 cases, and 1 with no value). Over amorphous materials of all sorts, they were 1% high and 2% for 50 bond lengths, and 1% high and 13% for 53 coordination numbers. No formation energy or thermal conductivity was compared.", "properties": {"density": {"bar": "met", "least_change_taken_as_resolved": "12%"}, "Young's modulus": {"bar": "missed, with an error in a change of 21% (23% among films), against a bar of 11% and 64% for predicting no change", "least_change_taken_as_resolved": "26%"}, "refractive index": {"bar": "missed, with an error in a change of 4.1% among films, against a bar of 3.5% and 19% for predicting no change", "least_change_taken_as_resolved": "7%"}, "dielectric constant κ": {"bar": "missed, with an error in a change of 37% (45% among films), against a bar of 15% and 90% for predicting no change", "least_change_taken_as_resolved": "57%"}, "Tauc gap": {"bar": "missed, with an error in a change of 23%, against a bar of 9% and 39% for predicting no change", "least_change_taken_as_resolved": "26%"}, "mean bond length": {"bar": "missed, with an error in a change of 2.7% among films, against a bar of 2% and 22% for predicting no change", "least_change_taken_as_resolved": "4%"}, "mean coordination number": {"bar": "missed, with an error in a change of 13% (15% among films), against a bar of 10% and 69% for predicting no change", "least_change_taken_as_resolved": "17%"}}}, "atoms_in_the_cell": {"Al": 25, "N": 13, "O": 46, "Si": 14}, "density_g_per_cm3": 2.732, "youngs_modulus_gpa": 145.689, "mean_coordination": 4.205, "mean_bond_length_angstrom": 1.772, "formation_energy_ev_per_atom": -2.639, "static_dielectric_constant": 6.214, "refractive_index": 1.669, "tauc_gap_ev": 5.45, "bulk_modulus_gpa": 99.597, "shear_modulus_gpa": 57.988, "electronic_dielectric_constant": 2.737, "hse06_gap_between_levels_at_gamma_ev": 4.529, "failures": [], "structure_from_the_learned_potential": {"cubic_cell_side_angstrom": 10.638, "positions_angstrom": {"Al": [[2.118, 4.59, 6.132], [5.869, 2.125, 3.593], [10.135, 1.062, 4.571], [3.248, 8.345, 7.969], [10.072, 0.965, 9.762], [3.178, 6.043, 1.493], [2.135, 5.72, 9.052], [2.927, 8.539, 2.757], [4.669, 5.751, 7.297], [8.797, 5.128, 0.887], [2.6, 3.202, 3.302], [6.04, 8.578, 6.568], [1.913, 9.469, 5.068], [2.58, 3.362, 0.575], [5.562, 4.82, 10.161], [4.245, 0.351, 7.634], [0.389, 8.11, 2.126], [7.432, 2.976, 0.803], [9.162, 8.427, 4.853], [4.417, 4.771, 4.19], [4.991, 2.011, 9.779], [7.55, 0.352, 5.534], [8.77, 9.706, 8.321], [8.632, 7.204, 7.694], [3.787, 9.778, 10.535]], "N": [[1.674, 1.259, 7.367], [1.979, 3.066, 5.068], [5.768, 4.779, 8.35], [7.668, 7.374, 4.538], [4.937, 0.503, 3.189], [9.839, 7.874, 6.46], [3.501, 6.634, 8.317], [1.719, 8.908, 6.837], [2.887, 9.943, 8.969], [3.73, 0.662, 5.834], [7.742, 2.857, 7.763], [0.769, 6.964, 8.726], [8.262, 0.514, 7.234]], "O": [[10.0, 1.871, 3.107], [7.201, 4.671, 0.248], [3.847, 2.055, 8.375], [9.929, 6.155, 0.164], [2.387, 5.135, 0.112], [1.305, 6.14, 6.16], [6.908, 1.754, 4.887], [4.402, 3.48, 10.614], [10.599, 1.191, 0.714], [6.964, 7.632, 1.763], [4.526, 0.728, 0.318], [5.837, 5.635, 3.86], [1.25, 8.837, 3.558], [6.747, 2.184, 10.042], [8.381, 5.57, 8.063], [1.957, 7.273, 1.857], [1.844, 2.421, 9.956], [10.121, 2.213, 8.552], [6.571, 2.583, 2.143], [0.14, 8.577, 0.476], [3.161, 4.908, 2.877], [8.359, 0.349, 9.628], [5.686, 6.895, 6.238], [3.825, 5.069, 5.843], [1.212, 0.468, 4.881], [1.158, 3.397, 1.897], [9.86, 2.217, 5.826], [7.155, 4.833, 5.965], [9.467, 8.048, 3.006], [4.642, 9.193, 7.332], [3.07, 9.948, 1.597], [0.016, 10.205, 8.725], [4.429, 3.073, 3.956], [3.085, 2.084, 1.934], [8.55, 5.655, 2.506], [9.212, 3.355, 1.018], [3.562, 9.149, 4.386], [5.793, 0.705, 8.473], [9.073, 8.12, 9.195], [2.059, 4.085, 7.92], [9.025, 10.24, 4.751], [6.085, 9.851, 5.308], [5.062, 8.635, 0.109], [7.479, 8.578, 7.491], [4.328, 7.529, 2.406], [4.896, 6.086, 0.614]], "Si": [[9.167, 2.07, 7.24], [1.486, 10.275, 8.014], [5.442, 7.538, 1.216], [10.455, 2.439, 1.707], [2.247, 2.498, 8.427], [3.963, 0.724, 1.881], [6.693, 6.125, 5.114], [7.264, 4.475, 7.602], [4.622, 10.433, 4.662], [10.366, 7.478, 9.998], [2.221, 1.536, 5.74], [8.053, 7.107, 2.887], [0.71, 7.376, 7.029], [7.31, 1.359, 8.621]]}}, "structure_relaxed_by_dft": {"cubic_cell_side_angstrom": 10.647, "positions_angstrom": {"Al": [[2.13, 4.592, 6.136], [5.882, 2.124, 3.594], [10.161, 1.052, 4.576], [3.253, 8.357, 7.977], [10.08, 0.968, 9.768], [3.178, 6.053, 1.491], [2.13, 5.721, 9.057], [2.931, 8.545, 2.764], [4.67, 5.767, 7.304], [8.798, 5.13, 0.895], [2.6, 3.208, 3.303], [6.042, 8.592, 6.582], [1.915, 9.468, 5.073], [2.587, 3.369, 0.574], [5.561, 4.819, 10.172], [4.254, 0.357, 7.635], [0.393, 8.117, 2.124], [7.441, 2.971, 0.797], [9.177, 8.431, 4.856], [4.424, 4.781, 4.187], [4.991, 2.009, 9.789], [7.563, 0.355, 5.537], [8.753, 9.723, 8.349], [8.645, 7.216, 7.705], [3.781, 9.788, 10.548]], "N": [[1.676, 1.258, 7.371], [1.983, 3.07, 5.071], [5.77, 4.796, 8.362], [7.676, 7.386, 4.536], [4.95, 0.494, 3.194], [9.849, 7.864, 6.459], [3.494, 6.646, 8.324], [1.722, 8.913, 6.847], [2.879, 9.95, 8.981], [3.744, 0.673, 5.838], [7.75, 2.872, 7.765], [0.748, 6.954, 8.728], [8.258, 0.523, 7.25]], "O": [[10.028, 1.863, 3.111], [7.199, 4.668, 0.261], [3.84, 2.047, 8.392], [9.921, 6.169, 0.177], [2.39, 5.141, 0.107], [1.316, 6.14, 6.16], [6.915, 1.753, 4.89], [4.404, 3.48, 10.63], [10.621, 1.197, 0.708], [6.973, 7.635, 1.754], [4.525, 0.729, 0.318], [5.846, 5.645, 3.865], [1.255, 8.831, 3.564], [6.747, 2.207, 10.034], [8.388, 5.585, 8.097], [1.96, 7.285, 1.85], [1.847, 2.425, 9.97], [10.134, 2.216, 8.557], [6.593, 2.517, 2.127], [0.147, 8.587, 0.471], [3.164, 4.918, 2.876], [8.363, 0.365, 9.646], [5.686, 6.911, 6.245], [3.836, 5.073, 5.846], [1.227, 0.464, 4.885], [1.163, 3.4, 1.899], [9.869, 2.198, 5.831], [7.175, 4.861, 5.982], [9.483, 8.045, 3.005], [4.645, 9.211, 7.344], [3.075, 9.958, 1.607], [0.01, 10.218, 8.726], [4.448, 3.082, 3.942], [3.091, 2.087, 1.939], [8.545, 5.649, 2.516], [9.219, 3.356, 1.027], [3.568, 9.157, 4.394], [5.791, 0.715, 8.48], [9.077, 8.139, 9.206], [2.069, 4.087, 7.922], [9.046, 10.248, 4.767], [6.092, 9.866, 5.324], [5.057, 8.642, 0.106], [7.487, 8.59, 7.5], [4.331, 7.535, 2.405], [4.894, 6.088, 0.609]], "Si": [[9.17, 2.079, 7.246], [1.483, 10.284, 8.018], [5.446, 7.541, 1.212], [10.47, 2.442, 1.709], [2.238, 2.497, 8.437], [3.973, 0.727, 1.887], [6.699, 6.142, 5.122], [7.269, 4.493, 7.622], [4.63, 10.443, 4.669], [10.37, 7.483, 10.007], [2.234, 1.542, 5.744], [8.06, 7.112, 2.889], [0.709, 7.374, 7.031], [7.312, 1.37, 8.623]]}}, "run_times": ["melt and quench on the learned potential PET-MAD-S 1.6 (with VASP's single points, to correct its pressure), 6 runs (98 to 103 atoms): 5,021 to 9,996 s each on 4 vCPUs (AMD EPYC).", "r²SCAN+rVV10 relaxation in VASP, 6 runs (98 to 103 atoms): 183 to 346 s each on 16 vCPUs (AMD EPYC, Intel Xeon).", "r²SCAN response to a field in VASP, 4 runs (98 to 103 atoms): 416 to 897 s each on 16 vCPUs (AMD EPYC, Intel Xeon).", "r²SCAN+rVV10 force constants in VASP, 4 runs (98 to 103 atoms): 334 to 507 s each on 16 vCPUs (AMD EPYC, Intel Xeon).", "r²SCAN+rVV10 elastic constants in VASP, 6 runs (98 to 103 atoms): 583 to 1,177 s each on 16 vCPUs (AMD EPYC, Intel Xeon).", "HSE06 levels in VASP, 4 runs (98 to 103 atoms): 84 to 141 s each on 16 vCPUs (AMD EPYC, Intel Xeon).", "r²SCAN optical spectrum in VASP, 4 runs (98 to 103 atoms): 272 to 474 s each on 16 vCPUs (AMD EPYC, Intel Xeon)."]}